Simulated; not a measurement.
{"formula": "LiAc3Co2O9", "space_group": "P-3m1", "property": "relaxed structure and formation energy", "method": {"name": "r²SCAN+U (U = 2.3 eV on Co)", "program": "dft", "known_error": "On oxides and halides with a U in our tests, it missed measured formation enthalpies by 0.03 eV per atom and volumes by 1% on average."}, "notes": ["A learned potential took the relaxation's first steps, and DFT finished it. No distortion of lower symmetry was looked for, except any that an order of spins or orbitals brings, so the crystal may be unstable against one.", "The values with spin–orbit coupling rest on a further run, with no atom moved and the spins started along c. All the others leave it out.", "The hull is built from a list of measured and predicted phases of these elements, in the same method. Most of those were relaxed by a learned potential and then loosely by DFT, which in a few left the potential's cell as it was.", "The energies of the metals with a U, and of O₂, F₂ and Cl₂, each have a shift that is fitted to measured formation enthalpies.", "A label such as Ac1 counts that element's sites, in the structure's order.", "The formation energy is relative to bcc Li, Co's fitted energy, fcc Ac and O₂'s fitted energy.", "Our list of phases has no other structure of this formula, so none was compared.", "Actinium has no stable isotope, so this crystal is radioactive.", "Its gap is called direct or indirect in the zone of the magnetic cell, which is twice as large as the crystal's primitive cell and folds its bands.", "In our tests on oxides, the gap in r²SCAN with a U missed measured ones by 0.5 eV on average, and was about as often too wide as too narrow.", "With spin–orbit coupling a gap in r²SCAN+U is usually too narrow, so it needn't be nearer the real one than the gap without.", "r²SCAN+U can choose the wrong magnetic order, or give one to a crystal that really has none."], "caution": "Some of these results are doubtful; see the notes after them.", "values": {"formation_energy_eV_per_atom": -2.596, "energy_above_hull_meV_per_atom": 0, "band_gap_eV": 1.22, "gap_is_direct": false, "least_direct_gap_eV": 1.38, "density_g_per_cm3": 8.96, "volume_Å3_per_atom": 11.74, "magnetic_order": "antiferromagnetic", "kind_of_order_is_decided_in_this_method": true, "net_moment_μB_per_formula_unit": 0.0, "formation_energy_with_spin_orbit_eV_per_atom": -2.591, "band_gap_with_spin_orbit_eV": 1.08, "dimensions_of_bonding": 3, "is_polar": false, "nearest_neighbours_Å": {"Co–O": 1.82, "Li–O": 2.05, "Ac–O": 2.74}, "neighbours": {"Li": "6 O at 2.05 Å [LiO₆ octahedron]", "Co": "6 O (3 at 1.82 and 3 at 1.96 Å) [CoO₆ octahedron]", "Ac1": "12 O (6 at 2.74 and 6 at 2.75 Å) [AcO₁₂ cuboctahedron]", "Ac2": "12 O (3 at 2.74, 6 at 2.75 and 3 at 2.77 Å) [AcO₁₂ cuboctahedron]", "O1": "2 Co at 1.96 Å (180° apart) and 4 Ac (2 at 2.75 and 2 at 2.77 Å)", "O2": "1 Co at 1.82 Å, 1 Li at 2.05 Å and 4 Ac (2 at 2.74 and 2 at 2.75 Å)"}, "shortest_distances_of_other_pairs_Å": {"Co–Ac": 3.32, "Li–Ac": 3.36, "Ac–Ac": 3.86, "Li–Co": 3.87, "Co–Co": 3.92}, "lowest_mixture_of_other_formulas": [{"formula": "Ac2O2(O2)", "space_group": "C2/m", "share_of_atoms": 0.4, "formation_energy_eV_per_atom": -3.186, "structure_is_by_analogy": true}, {"formula": "AcCoO3", "space_group": "C2/c", "share_of_atoms": 0.333, "formation_energy_eV_per_atom": -2.548, "structure_is_by_analogy": true}, {"formula": "LiCoO2", "space_group": "R-3m", "share_of_atoms": 0.267, "formation_energy_eV_per_atom": -1.699, "structure_is_from": "the Materials Project"}], "energy_above_that_mixture_meV_per_atom": -19}, "structure": {"cell": {"a": 5.49, "c": 6.745}, "sites": [["Li", "1a", 0, 0, 0], ["Co", "2d", "1/3", "2/3", 0.3296], ["Ac", "1b", 0, 0, 0.5], ["Ac", "2d", "1/3", "2/3", 0.8367], ["O", "3f", 0.5, 0, 0.5], ["O", "6i", 0.175, 0.825, 0.1768]], "relaxed_in": "r²SCAN+U (U = 2.3 eV on Co)", "before_relaxation": {"source": "a calculated one from the Alexandria database", "space_group": "P-3m1", "cell": {"a": 5.518, "c": 6.783}, "sites": [["Li", "1a", 0, 0, 0], ["Co", "2d", "1/3", "2/3", 0.3287], ["Ac", "1b", 0, 0, 0.5], ["Ac", "2d", "1/3", "2/3", 0.8351], ["O", "3f", 0.5, 0, 0.5], ["O", "6i", 0.1747, 0.8253, 0.1761]]}}, "notes_on_the_results": {"notes": ["Through its 6 O, Li shares faces with 8 Ac, and corners with 6 Co. Through its 6 O, Co shares faces with 8 Ac, and corners with 3 Li and 3 Co (Co–O–Co 180°). Through its 12 O, Ac1 shares faces with 2 Li, 6 Co and 6 Ac, and corners with 12 Ac. Through its 12 O, Ac2 shares faces with 3 Li, 5 Co and 6 Ac, and corners with 12 Ac.", "The relaxed crystal is itself among the listed phases, one from Alexandria.", "Occupations of the d shells' natural orbitals, out of 1 for each spin, with U = 2.3 eV on Co: Co, majority 1.00 × 3, 0.56, 0.55 and minority 0.99 × 2, 0.40 × 2, 0.19.", "The electrons with a U may settle in several states, and this is the lowest that a search found in this cell.", "Its band edges weren't searched for again with spin–orbit coupling, so its gap with that may be too wide."]}, "run_times": {"relaxation_and_ground_state": ["The learned potential PET-OMat, first guess at the structure, which DFT may not use (15 atoms): 9 s on 4 vCPUs (AMD EPYC).", "r²SCAN+U single point, 9 runs (15 atoms): from 23 s (135 k-points, light settings) to 2.0 min (144 k-points, spin-polarised, light settings) on 4 vCPUs (Intel Xeon), summing to 9.9 min.", "r²SCAN+U single point, 13 runs (spin-polarised): from 14 s (30 atoms, 24 k-points, light settings) to 83 s (30 atoms, 72 k-points, light settings) on 16 vCPUs, summing to 6.6 min.", "r²SCAN+U search for the lowest filling of the orbitals, 3 runs (spin-polarised, light settings): from 35 s (30 atoms, 12 k-points) to 18 min (15 atoms, 18 k-points) on 4 vCPUs, summing to 20 min.", "r²SCAN+U relaxation (15 atoms, 135 k-points, spin-polarised, 8 steps): 1.7 min on 16 vCPUs (Intel Xeon).", "r²SCAN+U single point with band energies, 5 runs (30 atoms, spin-polarised): from 21 s (24 k-points, bands at 13 k-points) to 74 s (144 k-points, bands at 12 k-points) on 16 vCPUs, summing to 4.3 min.", "r²SCAN+U+SOC single point with band energies (30 atoms, 24 k-points, bands at 13 k-points): 5.6 min on 16 vCPUs (AMD EPYC).", "Together these used 6.9 vCPU-hours."]}}